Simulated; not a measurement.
{"formula": "BaCu2F8", "space_group": "C2", "property": "Seebeck coefficient against doping and temperature", "of": {"carriers": "holes"}, "method": {"name": "Boltzmann equation at a constant relaxation time, on HSE06's bands with spin–orbit coupling, as our own script fitted them to its levels and r²SCAN's", "program": "The DFT code and BoltzTraP2 26.3.1", "known_error": "In our only tests with gaps over 1 eV in r²SCAN, on three oxides and TiCoSb, whose gaps reach 2.2 eV, it fell short of all 14 measured coefficients, typically by a third."}, "notes": ["BoltzTraP2 interpolated the bands from 72 k-points that symmetry leaves distinct, and misses further points near the edges by about 3 meV.", "Each mass is that of one parabolic band with as many holes and the same conductivity or Seebeck coefficient.", "The values without an axis are for grains of all orientations side by side. In so low a symmetry the axes are the conductivity's principal ones, which are found anew at each doping and temperature.", "While one sign of carrier conducts, the coefficient depends on how the relaxation time changes with energy, and not on its length. The second set of values has scattering in proportion to the density of states, which in doped crystals missed measurements by more, nearly always falling short, and sometimes had the wrong sign.", "Doping only moves the Fermi level in the static crystal's bands, which is crude at 10²¹ per cm³. Phonon drag and polarons are left out, and whether the crystal can be so doped or so heated isn't calculated.", "The remaining notes are on the crystal's structure and ground state.", "In our tests on oxides and fluorides of Cu or Ag that is beyond divalent, the gap in r²SCAN was typically 45 to 65% narrower than HSE06's, which may itself be too wide."], "caution": "Some of these results are doubtful; see the notes after them.", "values": {"net_doping_per_cm3": [1e+18, 1e+19, 1e+20, 1e+21], "seebeck_coefficient_microvolt_per_K": {"300 K": [729, 530, 333, 147], "600 K": [787, 589, 390, 191], "900 K": [807, 609, 410, 209]}, "seebeck_coefficient_with_scattering_by_density_of_states_microvolt_per_K": {"300 K": [683, 485, 291, 120], "600 K": [763, 565, 367, 173], "900 K": [790, 592, 394, 194]}, "seebeck_coefficient_by_axis_microvolt_per_K": {"best conducting": {"300 K": [740, 542, 345, 158], "600 K": [796, 598, 399, 198], "900 K": [813, 615, 416, 213]}, "second": {"300 K": [747, 548, 351, 162], "600 K": [800, 601, 403, 201], "900 K": [816, 618, 419, 216]}, "third": {"300 K": [681, 482, 284, 82], "600 K": [722, 524, 325, 120], "900 K": [748, 549, 350, 147]}}, "conductivity_over_relaxation_time_1e18_per_ohm_m_s": {"300 K": [0.0047, 0.047, 0.47, 4.8], "600 K": [0.0044, 0.044, 0.44, 4.2], "900 K": [0.0037, 0.037, 0.37, 3.5]}, "conductivity_over_relaxation_time_by_axis_1e18_per_ohm_m_s": {"best conducting": {"300 K": [0.006, 0.06, 0.61, 6.4], "600 K": [0.0061, 0.061, 0.61, 6.1], "900 K": [0.0053, 0.053, 0.53, 5.1]}, "second": {"300 K": [0.0049, 0.049, 0.5, 5.4], "600 K": [0.0052, 0.052, 0.52, 5.2], "900 K": [0.0046, 0.046, 0.46, 4.4]}, "third": {"300 K": [0.0033, 0.033, 0.32, 2.4], "600 K": [0.0019, 0.019, 0.18, 1.4], "900 K": [0.0012, 0.012, 0.12, 0.95]}}, "fermi_level_below_the_valence_band_top_eV": {"300 K": [-0.15, -0.09, -0.03, 0.05], "600 K": [-0.36, -0.24, -0.12, 0.02], "900 K": [-0.58, -0.41, -0.23, -0.03]}, "conductivity_mass_in_electron_masses": {"300 K": [6.0, 6.0, 5.9, 5.9], "600 K": [6.4, 6.4, 6.4, 6.6], "900 K": [7.6, 7.6, 7.7, 8.1]}, "seebeck_mass_in_electron_masses": {"300 K": [6.2, 6.2, 6.2, 5.9], "600 K": [4.9, 4.9, 4.8, 4.4], "900 K": [3.8, 3.8, 3.8, 3.4]}, "highest_power_factor_over_relaxation_time_1e10_W_per_m_K2_s": {"300 K": 10, "600 K": 15, "900 K": 15}, "doping_at_that_power_factor_per_cm3": {"300 K": 9e+20, "600 K": 1e+21, "900 K": 1e+21}, "seebeck_coefficient_at_that_power_factor_microvolt_per_K": {"300 K": 152, "600 K": 191, "900 K": 209}, "gap_of_these_bands_eV": 3.42}, "structure": {"cell": {"a": 12.422, "b": 5.166, "c": 5.544, "beta": 112.14}, "sites": [["Ba", "2a", 0, 0, 0], ["Cu", "4c", 0.2479, 0.0694, 0.7447], ["F", "4c", 0.1072, 0.1801, 0.6924], ["F", "4c", 0.1096, 0.4564, 0.1944], ["F", "4c", 0.1922, 0.9054, 0.4419], ["F", "4c", 0.1947, 0.7482, 0.9613]], "relaxed_in": "r²SCAN", "starting_structure": "a calculated one from the Alexandria database"}, "ground_state": {"method": "r²SCAN", "program": "dft", "energy_above_hull_meV_per_atom": 64, "magnetic_order": "none"}, "notes_on_the_results": {"notes": ["The holes are so heavy that they may hop rather than move in bands, which the calculation assumes.", "The bands are r²SCAN's, corrected by a fit to HSE06's own levels at 42 k-points. Near the edges the fit misses a point that is left out of it by about 4 meV, on average.", "The bands have a gap of 3.42 eV, against a gap of 1.26 eV in r²SCAN with spin–orbit coupling.", "Within 0.3 eV of their top, the valence bands have maxima at the zone-boundary point k = (1, 0, 0) (one valley). Here k is in the reciprocal axes of the conventional cell. Valleys with a barrier of under 15 meV between them count as one.", "The highest power factor is sought among the dopings of 10¹⁷ to 10²¹ per cm³ that give the coefficient the carriers' own sign, and leave the Fermi level within 0.5 eV of the gap. At 600 and 900 K it is still rising at one of those limits."]}, "run_times": {"this_property": ["r²SCAN+SOC single point with band energies, 4 runs (11 atoms, 60 k-points): from 11 s (bands at 8 k-points) to 28 s (bands at 72 k-points) on 16 vCPUs (AMD EPYC), summing to 76 s.", "Gaussian-process model of a hybrid's correction to the bands, 3 runs: 1 to 2 s each on 4 vCPUs (AMD EPYC), summing to 5 s.", "HSE06+SOC single point with band energies, 2 runs (11 atoms, 30 k-points, light settings): 1.7 min (bands at 12 k-points) and 1.9 min (bands at 18 k-points) on 16 vCPUs (AMD EPYC).", "BoltzTraP2, band interpolation and Boltzmann transport (11 atoms, 20 bands, 72 irreducible k-points): 8 s on 4 vCPUs (AMD EPYC).", "BoltzTraP2, band interpolation and search for valleys (11 atoms, 20 bands, 72 irreducible k-points): 3 s on 4 vCPUs (AMD EPYC).", "Together these used 80 vCPU-minutes."]}}